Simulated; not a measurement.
{"material": "amorphous SiO₂/largely crystalline HfO₂ with an oxide layer of 50% Be and 50% V, at 10.9×10¹⁴ cations/cm²", "family": "thinner and thicker dipole layers between amorphous silica and largely crystalline hafnia", "design": {"dopant": "V", "codopant": "Be", "share": 50, "cations": 12}, "added_cations_1e14_per_cm2": {"Be": 5.44, "V": 5.44}, "method": "Learned potentials made this structure. NEP89 quenched the two films, and PET-MAD relaxed them, and then, with every mass set to 25 u, melted the middle of the stack at 5000 K, held it at 3200 K for 4.5 ps, cooled it to 1400 K in 9 ps and then to 100 K, and relaxed it. r²SCAN at 500 eV (PAW, Γ point, dipole correction) then relaxed it for up to 12 steps, towards 0.12 eV/Å. Atoms tagged 0 stayed where the potentials put them, and those tagged 2 moved as one body. The undoped stacks' and crystalline oxides' values were calculated beforehand in the DFT code, with the same PAW files. A threshold shift is the vacuum step of a blank, which is the same stack with a layer of HfO₂, less this stack's. The blank's layer has as many cations as this one. What HSE06 adds to the blank is taken from a blank with eight. No cell was tested for whether bonds still join the silica to the hafnia.", "check_against_measurements": "At this dose the method failed its check. With La, Al and Y, mean shifts from the blank were 0.37 V off, where predicting no shift gives 0.29, though the three came out in the measured order. From the stack with no layer, which wasn't the check's zero, they were 0.20 V off. The measured values were interpolated or scaled from other doses, and the other elements and quantities are unchecked at this one. No measured shift was compared for Be. No measured shift was compared for V.", "limits": "There is no silicon channel, gate metal or fixed charge, and the layer was put at the interface by hand. The potentials have no explicit long-range electrostatics. PET-MAD's energies favour large dipoles more than r²SCAN's do, so it probably exaggerates differences between layers. The slab's free faces can set its gap. The melt's height is fixed by an assumed volume for each oxide, which the added thickness mostly repeats.", "note": "This is one small glass. Its step scatters from glass to glass by 0.6 to 1.2 V, depending on the layer, so only the mean of many is a prediction. A state's shares are as the DFT code divides it among the atoms, and another division would give other shares.", "zero_of_the_shifts": "The blank only adds HfO₂ to HfO₂, which should shift nothing, yet its vacuum step lies 0.41 ± 0.05 V from that of the stack with no layer, for an unknown cause. So the zero of these shifts is unsure by about that much, and those from the blank were mostly more negative than the measured ones. This layer's mean shift is negative from the blank and positive from the stack with no layer, so the calculation doesn't show which way it moves a threshold.", "threshold_shift_of_all_cells_V": {"mean": -0.042, "standard_error": 0.078, "cells": 124, "mean_from_the_stack_with_no_layer": 0.357}, "left_out_of_the_mean_because": "the gap was under 0.2 eV", "r2SCAN": {"vacuum_step_hafnia_less_silica_eV": -3.735, "slab_gap_eV": 0.071, "highest_filled_state_shares": {"O": 0.94, "Si": 0.04, "Hf": 0.0, "V": 0.0, "Be": 0.02}, "lowest_empty_state_shares": {"O": 0.23, "Si": 0.0, "Hf": 0.04, "V": 0.73, "Be": 0.0}, "threshold_shift_V": 1.931, "largest_force_left_eV_per_angstrom": 0.115, "dopants": {"Be": {"effective_coordination_number": 3.13, "oxygen_bond_angstrom": 1.571, "share_of_its_oxygens_on_Si": 0.41, "share_of_its_oxygens_on_Hf": 0.29}, "V": {"effective_coordination_number": 3.87, "oxygen_bond_angstrom": 1.718, "share_of_its_oxygens_on_Si": 0.21, "share_of_its_oxygens_on_Hf": 0.54}}, "Si_O_Si_bridges": 41, "oxygens_on_one_Si": 14, "O_O_bonds": 0}, "structure_from_the_learned_potentials": {"cell_angstrom": [10.5, 10.5, 30.0], "elements": "O O Si O O O O Si O O O Si O O O Si O Si Si O O O O O O O Si O Si Si O O O Si O O Si O Si O Si O O O O Si O O Si O Si O O O O Si O O Si O O Si Si O O Si Si O Si Si O O O O Hf O O O O O O O O O Hf Hf O Hf Hf O O Hf O Hf O O O Hf O Hf Hf O O O O O O Hf Hf O O O Hf Hf O O Hf O Hf O O Hf O O O Hf O O O O Hf Hf O Hf O O O Hf O O O O Hf Hf O V Be O O Be V Be V Be O O O O Be V O O O O V O V O O O O O O Be O O O", "tags": "100010011000011001001011001001101010111110011001111100111000010011110011221211122212221211122112112121212221221112121211222212211112221121112121111111111111111111111111111111111", "positions_angstrom": [[6.523, 9.52, 9.809], [10.329, 9.98, 5.551], [3.38, 1.358, 6.254], [6.757, 5.049, 8.448], [0.838, 9.215, 9.99], [6.169, 8.656, 5.75], [4.841, 9.188, 7.933], [4.999, 7.351, 11.205], [2.516, 4.863, 11.267], [3.032, 5.545, 5.325], [8.821, 7.913, 5.626], [7.364, 7.682, 6.294], [7.902, 3.769, 6.479], [7.832, 7.325, 10.28], [2.747, 2.373, 10.337], [0.332, 0.782, 6.369], [10.494, 8.426, 7.659], [3.922, 2.148, 9.329], [10.331, 9.633, 8.748], [9.469, 2.91, 8.475], [9.066, 5.193, 9.816], [4.723, 3.605, 9.075], [5.092, 6.253, 9.984], [4.734, 0.786, 9.825], [10.488, 4.592, 6.77], [1.016, 7.548, 5.36], [9.951, 3.854, 9.705], [3.54, 8.05, 5.988], [9.413, 3.357, 6.914], [2.672, 6.012, 12.321], [8.644, 6.152, 14.772], [0.295, 0.471, 7.972], [9.785, 3.09, 11.109], [10.304, 8.426, 6.029], [4.217, 6.566, 12.448], [1.853, 0.997, 5.933], [0.803, 8.321, 11.35], [6.354, 5.266, 13.636], [3.153, 4.178, 14.461], [6.597, 2.701, 13.36], [10.336, 2.705, 12.607], [9.912, 2.078, 6.047], [6.963, 6.157, 5.99], [6.048, 4.174, 11.202], [0.88, 4.478, 9.22], [3.625, 4.202, 6.092], [1.872, 6.428, 7.491], [2.031, 7.426, 11.828], [7.67, 8.568, 9.304], [4.26, 8.651, 10.51], [5.662, 4.764, 9.68], [1.392, 2.816, 12.54], [3.558, 1.579, 7.861], [3.666, 2.724, 5.402], [4.178, 3.698, 13.236], [4.971, 9.725, 9.491], [9.697, 1.226, 12.971], [4.324, 0.111, 5.787], [2.386, 6.914, 6.007], [5.187, 4.408, 6.459], [7.48, 7.823, 7.893], [8.876, 6.331, 10.919], [4.714, 9.126, 6.331], [2.556, 3.998, 7.315], [10.124, 7.24, 11.283], [5.702, 3.959, 12.778], [6.816, 2.281, 14.947], [2.175, 3.028, 15.051], [6.7, 4.818, 6.836], [1.29, 4.928, 7.727], [8.509, 5.502, 12.275], [8.864, 9.652, 9.323], [6.447, 5.905, 24.61], [1.197, 8.659, 22.85], [1.076, 1.113, 20.512], [1.189, 5.931, 22.658], [8.534, 9.126, 13.582], [4.472, 9.64, 19.751], [2.632, 3.38, 17.738], [4.701, 8.661, 22.838], [4.699, 0.686, 22.653], [6.447, 0.655, 24.606], [2.525, 0.711, 16.775], [2.944, 5.906, 24.604], [9.95, 9.779, 23.147], [8.195, 1.942, 24.243], [0.608, 2.107, 18.799], [8.196, 7.19, 24.24], [1.382, 2.284, 16.694], [1.693, 9.994, 19.411], [2.355, 5.468, 13.84], [4.697, 1.943, 24.237], [4.696, 3.409, 22.848], [4.791, 1.02, 20.479], [2.822, 8.413, 17.199], [9.947, 8.343, 24.675], [6.45, 2.262, 20.657], [9.891, 3.577, 19.495], [6.445, 8.346, 24.662], [4.328, 6.465, 20.66], [4.697, 7.196, 24.232], [7.82, 0.015, 18.631], [6.445, 3.096, 24.671], [2.956, 1.561, 20.836], [1.193, 3.406, 22.847], [9.944, 5.902, 24.61], [8.203, 8.656, 22.85], [8.818, 0.174, 16.634], [9.942, 4.525, 23.14], [9.943, 3.094, 24.668], [6.24, 7.42, 20.523], [10.047, 4.879, 21.067], [8.146, 6.523, 20.483], [2.943, 4.527, 23.14], [9.961, 7.499, 20.611], [2.95, 8.345, 24.661], [3.64, 10.105, 17.91], [9.95, 0.653, 24.619], [8.224, 0.949, 20.457], [2.925, 4.942, 20.984], [2.944, 3.095, 24.667], [2.95, 9.778, 23.136], [8.202, 0.68, 22.662], [4.698, 5.93, 22.654], [3.972, 6.318, 18.654], [1.195, 1.942, 24.239], [2.951, 0.654, 24.604], [6.456, 4.845, 20.964], [4.119, 4.533, 15.732], [6.632, 10.166, 20.93], [4.449, 3.152, 17.138], [6.447, 4.527, 23.142], [8.193, 3.402, 22.847], [1.194, 7.192, 24.239], [9.967, 10.126, 20.774], [9.85, 2.206, 20.998], [8.194, 5.93, 22.658], [1.26, 6.168, 20.596], [8.185, 2.553, 19.046], [2.801, 7.534, 21.031], [1.192, 0.684, 22.658], [7.939, 7.674, 18.746], [6.453, 9.778, 23.136], [6.458, 9.018, 19.124], [9.64, 3.632, 13.849], [8.201, 4.93, 13.884], [9.377, 3.209, 15.525], [8.24, 4.941, 19.223], [6.265, 7.668, 12.125], [5.64, 8.161, 16.022], [0.318, 8.832, 19.413], [7.773, 8.463, 14.788], [3.359, 6.829, 17.118], [5.994, 7.016, 13.467], [0.599, 9.361, 12.596], [0.722, 5.043, 18.867], [4.641, 6.978, 16.114], [8.21, 8.761, 16.262], [2.276, 3.35, 11.381], [9.896, 10.097, 13.595], [6.354, 7.932, 14.702], [7.588, 0.888, 15.282], [4.636, 1.399, 18.49], [1.233, 7.498, 18.96], [6.856, 3.748, 19.643], [1.91, 6.041, 16.435], [0.442, 5.596, 17.199], [9.973, 9.219, 18.022], [9.766, 6.728, 17.102], [5.457, 9.149, 17.31], [9.852, 1.892, 16.314], [10.319, 10.134, 15.222], [7.801, 3.541, 15.43], [8.847, 7.96, 17.453], [5.44, 2.142, 15.754], [10.366, 4.192, 16.464], [5.716, 4.035, 18.483]]}, "structure_after_r2SCAN": {"cell_angstrom": [10.5, 10.5, 30.0], "elements": "O O Si O O O O Si O O O Si O O O Si O Si Si O O O O O O O Si O Si Si O O O Si O O Si O Si O Si O O O O Si O O Si O Si O O O O Si O O Si O O Si Si O O Si Si O Si Si O O O O Hf O O O O O O O O O Hf Hf O Hf Hf O O Hf O Hf O O O Hf O Hf Hf O O O O O O Hf Hf O O O Hf Hf O O Hf O Hf O O Hf O O O Hf O O O O Hf Hf O Hf O O O Hf O O O O Hf Hf O V Be O O Be V Be V Be O O O O Be V O O O O V O V O O O O O O Be O O O", "tags": "100010011000011001001011001001101010111110011001111100111000010011110011221211122212221211122112112121212221221112121211222212211112221121112121111111111111111111111111111111111", "positions_angstrom": [[6.517, 9.549, 9.782], [10.329, 9.98, 5.551], [3.38, 1.358, 6.254], [6.757, 5.049, 8.448], [0.849, 9.276, 9.982], [6.169, 8.656, 5.75], [4.841, 9.188, 7.933], [5.025, 7.439, 11.13], [2.578, 4.973, 11.193], [3.032, 5.545, 5.325], [8.821, 7.913, 5.626], [7.364, 7.682, 6.294], [7.902, 3.769, 6.479], [7.892, 7.408, 10.287], [2.743, 2.422, 10.333], [0.332, 0.782, 6.369], [10.494, 8.426, 7.659], [3.912, 2.165, 9.317], [10.331, 9.633, 8.748], [9.469, 2.91, 8.475], [9.103, 5.273, 9.715], [4.723, 3.605, 9.075], [5.097, 6.331, 9.917], [4.742, 0.825, 9.827], [10.488, 4.592, 6.77], [1.016, 7.548, 5.36], [9.944, 3.9, 9.66], [3.54, 8.05, 5.988], [9.413, 3.357, 6.914], [2.722, 6.141, 12.222], [8.719, 6.386, 14.654], [0.295, 0.471, 7.972], [9.759, 3.212, 11.103], [10.304, 8.426, 6.029], [4.274, 6.643, 12.388], [1.853, 0.997, 5.933], [0.834, 8.387, 11.323], [6.397, 5.482, 13.596], [3.198, 4.441, 14.385], [6.66, 2.94, 13.312], [10.36, 2.885, 12.576], [9.912, 2.078, 6.047], [6.963, 6.157, 5.99], [6.068, 4.315, 11.161], [0.903, 4.47, 9.227], [3.625, 4.202, 6.092], [1.872, 6.428, 7.491], [2.113, 7.564, 11.763], [7.674, 8.611, 9.273], [4.239, 8.719, 10.482], [5.634, 4.818, 9.631], [1.413, 3.016, 12.512], [3.558, 1.579, 7.861], [3.666, 2.724, 5.402], [4.236, 3.906, 13.224], [4.968, 9.77, 9.461], [9.77, 1.387, 12.951], [4.324, 0.111, 5.787], [2.386, 6.914, 6.007], [5.187, 4.408, 6.459], [7.48, 7.823, 7.893], [8.944, 6.39, 10.839], [4.714, 9.126, 6.331], [2.556, 3.998, 7.315], [10.215, 7.243, 11.268], [5.743, 4.178, 12.727], [6.833, 2.549, 14.894], [2.255, 3.29, 15.011], [6.7, 4.818, 6.836], [1.29, 4.928, 7.727], [8.532, 5.56, 12.189], [8.861, 9.702, 9.305], [6.476, 6.434, 24.483], [1.226, 9.188, 22.722], [1.096, 1.551, 20.373], [1.218, 6.46, 22.531], [8.531, 9.369, 13.499], [4.509, 10.03, 19.63], [2.695, 3.677, 17.68], [4.73, 9.19, 22.711], [4.728, 1.215, 22.526], [6.476, 1.184, 24.478], [2.476, 0.986, 16.704], [2.974, 6.435, 24.477], [9.979, 10.308, 23.02], [8.224, 2.471, 24.115], [0.612, 2.536, 18.693], [8.225, 7.72, 24.113], [1.419, 2.602, 16.626], [1.706, 10.41, 19.313], [2.342, 5.665, 13.748], [4.726, 2.473, 24.109], [4.725, 3.938, 22.72], [4.822, 1.425, 20.32], [2.834, 8.749, 17.1], [9.976, 8.873, 24.547], [6.454, 2.728, 20.53], [9.906, 4.025, 19.364], [6.474, 8.875, 24.534], [4.361, 6.965, 20.52], [4.726, 7.725, 24.104], [7.859, 0.436, 18.527], [6.474, 3.625, 24.544], [2.987, 1.942, 20.702], [1.222, 3.936, 22.72], [9.973, 6.431, 24.483], [8.232, 9.185, 22.722], [8.867, 0.461, 16.498], [9.971, 5.055, 23.013], [9.972, 3.623, 24.54], [6.275, 7.88, 20.412], [10.053, 5.367, 20.933], [8.18, 6.954, 20.363], [2.972, 5.056, 23.013], [10.002, 7.965, 20.519], [2.979, 8.874, 24.534], [3.679, 10.441, 17.774], [9.979, 1.182, 24.492], [8.253, 1.409, 20.324], [2.961, 5.427, 20.878], [2.973, 3.624, 24.54], [2.979, 10.307, 23.009], [8.231, 1.209, 22.535], [4.727, 6.46, 22.527], [3.974, 6.694, 18.545], [1.224, 2.471, 24.112], [2.98, 1.183, 24.476], [6.502, 5.325, 20.846], [4.127, 4.893, 15.66], [6.652, 10.635, 20.812], [4.504, 3.535, 17.047], [6.476, 5.056, 23.014], [8.222, 3.931, 22.72], [1.223, 7.722, 24.111], [9.982, 10.6, 20.667], [9.876, 2.685, 20.88], [8.223, 6.459, 22.531], [1.296, 6.62, 20.456], [8.199, 3.0, 18.924], [2.816, 8.01, 20.876], [1.221, 1.213, 22.531], [7.987, 8.09, 18.66], [6.482, 10.308, 23.009], [6.513, 9.447, 18.985], [9.674, 3.803, 13.832], [8.238, 5.131, 13.825], [9.395, 3.461, 15.458], [8.255, 5.384, 19.086], [6.281, 7.814, 12.039], [5.68, 8.476, 15.905], [0.346, 9.244, 19.308], [7.784, 8.721, 14.7], [3.361, 7.164, 16.988], [6.041, 7.205, 13.39], [0.613, 9.423, 12.582], [0.785, 5.457, 18.746], [4.645, 7.323, 16.002], [8.184, 9.051, 16.18], [2.289, 3.471, 11.306], [9.944, 10.255, 13.527], [6.386, 8.157, 14.61], [7.576, 1.147, 15.219], [4.683, 1.751, 18.348], [1.24, 7.918, 18.818], [6.881, 4.196, 19.536], [1.912, 6.37, 16.285], [0.458, 5.934, 17.062], [9.987, 9.602, 17.922], [9.793, 7.082, 17.018], [5.491, 9.484, 17.182], [9.905, 2.162, 16.222], [10.347, 10.315, 15.167], [7.82, 3.791, 15.406], [8.868, 8.297, 17.342], [5.444, 2.458, 15.687], [10.328, 4.49, 16.452], [5.744, 4.474, 18.379]]}, "run_times": ["melt and quench of 2 cells with the learned potential PET-MAD, 64 runs (177 atoms): 2,160 to 5,797 s each on 4 vCPUs (AMD EPYC, Intel Xeon).", "r²SCAN relaxation, 128 runs (177 atoms): 133 to 955 s each on 16 vCPUs (AMD EPYC, Intel Xeon).", "HSE06 single point, 4 runs (177 atoms): 702 to 1,275 s each on 16 vCPUs (AMD EPYC, Intel Xeon)."]}